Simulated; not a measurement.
{"film": "amorphous In–Zn oxide (In:Zn = 1:3)", "defect": "one added H", "method": "Plane-wave PAW DFT in VASP 6.6.1, with the potentials In_d, Ga_d_GW, Zn, O and H, at 450 eV, in a periodic amorphous cell of about 72 metal atoms, made self-consistent at the one k-point (¼, ¼, ¼). Each run begins with a rough one in PBEsol, which in a charged cell gives a BRMIX warning, as it starts from neutral atoms. Every run is a single point at a structure that r²SCAN relaxed in our DFT code, in a cell that a learned potential had quenched. A defect's structure is a minimum from a search about one site. It needn't be the lowest there, nor its charge the stable one. The cell has one defect for about 100 O, and a uniform background cancels any charge. Its O are matched to the perfect film's by the least movement, which also names any vacant site, and a distance from the defect is from the nearest of that site and its H. r²SCAN and LAK are meta-GGAs, and HSE06 is a screened hybrid. A shift is a core electron's binding energy, as XPS sees it, less its element's mean in the perfect cell. An initial-state shift has no hole, and is that of the depth of r²SCAN's 1s level, for the metals too. A shift with the hole comes from the cost in total energy of taking an electron from one atom's O 1s, In 3d, Ga 2p or Zn 2p shell and out of the cell, while the valence electrons relax, without spin, and the atoms and the other core electrons are held. That cost less the 1s level's depth is set against its mean over eight O, or two atoms of that metal, drawn at random from the perfect cell, and the difference is added to the initial-state shift. A defect's cell is aligned with the perfect one on the levels of the half of the atoms that lie furthest from the defect. The atoms described are any hydroxyl's O, the nearest metal to any H on metal and, where electrons are trapped, the nearby metal or pair of metals whose spheres gain most s electrons in r²SCAN. Beside an H, those must also match the metals that hold the electrons in our DFT code. If that leaves no O or no metal, the most changed one is added, which is that within 4 Å whose 1s level the defect moves most, up or down. In, Ga and Zn count as bonded to O within 2.65, 2.35 and 2.5 Å, and to H within 2.45, 2.2 and 2.25, and H to O within 1.3.", "film's_making": "The film is modelled by 7 cubic, periodic and stoichiometric cells of 153 atoms, with no surface and no hydrogen of their own. A learned potential cooled each from a melt, at 30 K/ps from 1,900 to 700 K, at no pressure. Most compositions were cooled more slowly, but those like this one then tend to crystallise. 3 more of this film's cells were dropped for beginning to crystallise. r²SCAN relaxed the cells to zero pressure, though a cube keeps a shear stress of about 1 GPa, and aged them: it put a vacancy (neutral, and +2) or a proton at each O, or a hydride beside each metal atom, relaxed, undid that and relaxed again, and kept any form that was over 0.04 eV lower with no O–O or metal–metal bond. A wider search can still find lower ones. A sputtered or ALD film isn't made so, and its structure may differ.", "known_errors": "An initial-state shift can have the wrong sign beside a defect: in our first 450 or so defects, r²SCAN's hole added 0.4 to 1.0 eV at a hydroxyl, and took 0.3 to 1.0 eV from a metal with trapped electrons, 0.2 ± 0.1 from a hydride's metal and 0.1 ± 0.2 from an O beside a vacancy. Beside a charged defect that was alone, with no free carriers, the shifts would be roughly 0.2 eV higher for each positive charge and lower for each negative one, which can be 100% of them, and that isn't added. The few drawn atoms leave the zero of the shifts with a hole unsure by about 0.04 eV, or 8% of a shift of 0.5 eV. In five defects' cells, a cutoff of 600 eV or four k-points moved r²SCAN's shifts by at most 0.01 eV, or 2% of their mean size. Between gases, such shifts were within about 5% of those of PySCF with all electrons, though each metal had only two or three gases. No larger cell was tried, and no second code has repeated a film.", "lab_check": "Against hydroxyls' measured O 1s shifts in eight crystalline hydroxides and oxyhydroxides, r²SCAN's were 14% (0.16 eV) off on average, mostly too small, which passes our bar of 25%. LAK's and HSE06's were 12% off. In amorphous InGaZnO₄, ZnGa₂O₄ and ZnAl₂O₄, seven separations of O 1s from a metal's line, less the same in that metal's own oxide, were 92% (0.23 eV) off in r²SCAN, which misses that bar, though the sources themselves scatter by 0.1 to 0.3 eV. The shifts of metal–metal bonds in GaSe and InSe had the right sign and were 33% too small, but are too few for a test. No shift at a vacancy or a hydride was checked.", "series": "XPS shifts: added H atoms in amorphous In–Zn oxide (In:Zn = 1:3)", "cell": {"name": "cell 7, site 93", "atoms_with_no_defect": "In18 Zn54 O81", "side_Å": 12.42, "film's_density_g/cm³": 6.03}, "charge": "−1", "hydrogen_is": "a hydroxyl", "atoms_within_4_Å_of_the_defect_or_described_below,_by_their_numbers_in_this_cell,_xyz_in_Å": "H 153: 0.00 0.00 0.00; O 134: -0.13 0.66 0.71; O 90: -0.23 -1.44 -1.33; In 12: 0.28 -2.39 0.46; In 1: -0.60 2.30 -0.69; O 127: 1.02 1.56 -1.77; Zn 19: -0.27 -0.30 2.54; O 135: 1.21 -1.44 2.03; O 141: -2.32 1.04 -1.10; O 93: -1.69 -1.83 1.28; Zn 47: 1.51 1.68 1.70; In 17: -2.92 -0.01 0.77; In 15: 0.77 -0.14 -2.95; In 11: -2.27 -1.08 -2.25; In 0: 3.00 1.14 -1.10; O 133: 0.77 3.26 0.75; O 94: 3.22 1.06 0.99; O 139: 2.77 -0.66 -2.26; O 86: -1.17 0.18 -3.50; O 125: 0.92 1.09 3.41; O 97: 2.35 -2.93 -0.36; Zn 27: 1.97 -2.52 -2.23; Zn 50: -2.69 2.48 2.27", "about_this_form": ["A wider search in r²SCAN has since found a lower form at this site and charge.", "In r²SCAN this form's highest filled level lies over the conduction edge or within 0.3 eV of it, so in a larger cell the band may take its electrons.", "Its H is bonded as at charge +1, and metals nearby trap the two further electrons. Except in Ga-rich films with no In, such forms nearly always lie over their site's form at +1 in HSE06, even with the Fermi level at the conduction edge."], "atoms": [{"line": "O 1s of atom 134", "is": "a hydroxyl's O", "neighbours_(and_how_many_O_each_metal_has)": "Zn at 2.07 Å (5 O), Zn at 2.17 Å (4 O), In at 2.21 Å (5 O); H at 0.982 Å", "from_the_defect_Å": 0.98, "in_the_perfect_film": "Zn at 1.98 Å (4 O), Zn at 2.06 Å (4 O), In at 2.21 Å (6 O), In at 2.23 Å (5 O)", "moved_from_there_Å": 1.66, "initial-state_shift_in_r²SCAN_eV": 0.48, "of_which_the_change_from_the_perfect_film_eV": -0.12, "shift_with_the_hole_eV": {"r²SCAN": 1.05, "LAK": 1.17, "HSE06": 0.99}}, {"line": "In 3d of atom 17", "is": "a metal with a share of the trapped electrons", "neighbours": "O at 2.16, 2.23, 2.25, 2.37 and 2.56 Å; nearest metal Zn at 2.91 Å", "from_the_defect_Å": 3.02, "in_the_perfect_film": "O at 2.09, 2.13, 2.20, 2.21, 2.28 and 2.47 Å; nearest metal Zn at 3.05 Å", "moved_from_there_Å": 0.28, "s_electrons_gained_in_r²SCAN": 0.09, "initial-state_shift_in_r²SCAN_eV": 0.24, "of_which_the_change_from_the_perfect_film_eV": 0.14, "shift_with_the_hole_eV": {"r²SCAN": -0.46, "LAK": -0.49, "HSE06": -0.62}}, {"line": "Zn 2p of atom 50", "is": "a metal with a share of the trapped electrons", "neighbours": "O at 1.98, 2.03 and 2.08 Å; nearest metal Zn at 2.86 Å", "from_the_defect_Å": 4.31, "in_the_perfect_film": "O at 1.93, 1.98, 1.99 and 2.00 Å; nearest metal Zn at 2.78 Å", "moved_from_there_Å": 0.25, "s_electrons_gained_in_r²SCAN": 0.07, "initial-state_shift_in_r²SCAN_eV": 0.7, "of_which_the_change_from_the_perfect_film_eV": 0.48, "shift_with_the_hole_eV": {"r²SCAN": -0.19, "LAK": -0.31, "HSE06": -0.29}}], "other_atoms_within_4_Å": {"columns": "the atom (and its neighbours), its distance from the defect in Å, its initial-state shift in r²SCAN, and the change in that from the perfect film, in eV", "rows": ["O 90 (In3, was In3Zn) 1.98 -0.36 0.11", "In 12 (5 O) 2.45 -0.23 0.12", "In 1 (5 O) 2.48 0.31 -0.10", "O 127 (In3) 2.57 -0.43 -0.11", "Zn 19 (5 O, was 4 O) 2.58 -0.14 -0.04", "O 135 (InZn2) 2.77 -0.50 -0.26", "O 141 (In3Zn) 2.78 0.00 0.07", "O 93 (In2Zn3, was In2Zn2) 2.80 -0.23 -0.01", "Zn 47 (4 O) 2.83 -0.05 -0.17", "In 15 (6 O) 3.05 -0.73 -0.03", "In 11 (6 O) 3.38 0.07 0.05", "In 0 (5 O) 3.39 -0.37 -0.03", "O 133 (InZn3) 3.43 0.34 -0.17", "O 94 (InZn3) 3.53 0.45 0.00", "O 139 (In2Zn2) 3.64 -0.13 0.03", "O 86 (In3) 3.70 -0.74 0.06", "O 125 (Zn4) 3.70 -0.67 -0.07", "O 97 (InZn3) 3.77 -0.01 0.04", "Zn 27 (4 O, was 5 O) 3.90 -0.18 0.04"]}, "initial-state_shifts_in_r²SCAN_of_the_cell's_80_O_other_than_a_hydroxyl's": {"mean_change_from_the_perfect_film_of_the_11_within_4_Å_eV": -0.03, "greatest_eV": {"here": 0.6, "at_the_same_sites_in_the_perfect_film": 0.6}, "number_over_+0.8_eV": {"here": 0, "at_the_same_sites_in_the_perfect_film": 0}}, "rough_addition_to_the_shifts_beside_the_defect_if_it_were_alone,_with_no_background_or_free_carriers,_as_a_point_charge_in_the_film's_calculated_static_permittivity_eV": -0.21, "mean_seconds_for_one_hole_on_16_vCPUs,_with_the_last_two_starting_from_r²SCAN's_orbitals": {"the start in PBEsol": 184, "r²SCAN": 301, "LAK": 397, "HSE06": 1745}, "run_times": ["r²SCAN ground state, with core levels and field gradients, in VASP, 2 runs (153 to 154 atoms): 355 to 584 s each on 16 vCPUs (AMD EPYC, Intel Xeon).", "single points with a core hole in r²SCAN, then LAK, then HSE06, in VASP, 3 runs (154 atoms): 2,572 to 2,696 s each on 16 vCPUs (AMD EPYC, Intel Xeon).", "LAK ground state, with core levels and field gradients, in VASP (154 atoms): 497 s on 16 vCPUs (Intel Xeon).", "HSE06 ground state, with core levels and field gradients, in VASP (154 atoms): 2,353 s on 16 vCPUs (AMD EPYC)."]}